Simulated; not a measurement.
{"formula": "Bi6VO8(PO4)2", "space_group": "C2", "property": "refractive index and optical absorption", "method": {"name": "r²SCAN+U by independent particles, moved to HSE06's gap, without excitons, local fields, phonons or spin–orbit coupling", "program": "dft", "known_error": "We have no test on magnets, and in our tests on 54 other crystals with direct gaps over 1.2 eV, it missed the refractive index measured below the gap by 3% on average."}, "notes": ["In a magnet one shift for all transitions is crude, and those within an ion's own shell, which colour many such crystals, are missing. If p, d or f levels of Bi form a band edge, spin–orbit coupling mixes them, which can brighten a weak or forbidden transition, though not one that parity forbids, and can shrink the spread between polarisations.", "Spin–orbit coupling, which is left out, narrows the band gap by an estimated 0.09 eV, and may move the onsets by as much.", "The onsets share the error of HSE06's gap. In our tests on seven magnetic oxides of Ti or V, HSE06's gap was 0.9 to 2.2 eV wider than the measured one.", "The remaining notes are on the crystal's structure and ground state.", "r²SCAN+U can choose the wrong magnetic order, or give one to a crystal that really has none.", "A U can give moments to a compound with one d electron that really has none, as it does the metal SrVO₃, and VO₂, whose ions really pair."], "caution": "Some of these results are doubtful; see the notes after them.", "structure": {"cell": {"a": 15.121, "b": 5.393, "c": 11.253, "beta": 132.34}, "sites": [["Bi", "4c", 0.0102, 0, 0.3451], ["Bi", "4c", 0.1661, 0.4983, 0.6736], ["Bi", "4c", 0.1751, 0.5358, 0.0138], ["V", "2a", 0, 0.9753, 0], ["P", "4c", 0.1289, 0.4609, 0.2722], ["O", "2b", 0, 0.2413, 0.5], ["O", "2b", 0, 0.7492, 0.5], ["O", "4c", 0.0508, 0.6893, 0.1688], ["O", "4c", 0.0601, 0.2235, 0.167], ["O", "4c", 0.136, 0.4404, 0.4134], ["O", "4c", 0.1398, 0.9291, 0.0545], ["O", "4c", 0.1501, 0.2359, 0.8211], ["O", "4c", 0.1524, 0.7392, 0.8252], ["O", "4c", 0.2497, 0.4742, 0.3164]], "relaxed_in": "r²SCAN+U (U = 1 eV on V)", "starting_structure": "a guess, made by putting other elements into another crystal's structure, and relaxing or resizing it with learned potentials"}, "values": {"refractive_index_at_long_wavelengths": 2.14, "electronic_permittivity": 4.56, "refractive_index_at_589_nm": 2.19, "refractive_index_at_589_nm_by_polarisation": {"at 6° from c": 2.15, "along b": 2.17, "nearly perpendicular to the bc plane": 2.25}, "birefringence_at_long_wavelengths": 0.078, "birefringence_at_589_nm": 0.094, "abbe_number": 29, "onset_of_direct_absorption_at_1_per_μm_eV": 3.8, "onset_above_band_gap_eV": 0.21, "onset_of_direct_absorption_at_10_per_μm_eV": 4.37, "direct_absorption_at_589_nm_per_μm": 0, "efficiency_of_an_ideal_solar_cell_0.5_μm_thick_by_direct_absorption_percent": 0.2}, "ground_state": {"method": "r²SCAN+U", "program": "dft", "energy_above_hull_meV_per_atom": 0, "magnetic_order": "antiferromagnetic"}, "notes_on_the_results": {"notes": ["Every transition is moved up by 1.54 eV, which makes the least direct gap 3.67 eV, as in HSE06. The band gap in HSE06 is 3.58 eV, and without phonons nothing is absorbed between the two.", "The transition across r²SCAN+U's least direct gap is forbidden or nearly so: its Kane energy 2|p|²/m is under 0.01 eV. The first transition at that point whose mean Kane energy is 1 eV or more lies 3.04 eV higher.", "Some polarisation reaches 1 per μm at 3.76 eV, but from 3.88 to 4.31 eV none does, and only at 4.46 eV do they all. The first polarisation lies at 8° from a and the last at 11° from c, 66° apart. In between, the strongest absorption falls back to 0.00 per μm, at 4.05 eV.", "Up to 11 eV, the mean ε₂, smoothed, has peaks of 1.2 at 4.5 eV, 2.0 at 5.3 eV, 7.1 at 7.3 eV and 7.0 at 9.4 eV.", "A weaker band lies below the main absorption, and the onset at 1 per μm may be either's."]}, "run_times": {"this_property": ["HSE06 single point with band energies (50 atoms, 12 k-points, bands at 5 k-points, spin-polarised): 6.3 min on 32 vCPUs (AMD EPYC).", "r²SCAN+U single point with independent-particle optics, 2 runs (50 atoms, 72 k-points, spin-polarised): 4.0 min (1 k-point for the optics, 80 empty bands) and 2.5 h (156 empty bands) on 16 vCPUs (AMD EPYC).", "Together these used 44 vCPU-hours."]}}